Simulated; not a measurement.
{"formula": "Ca4Ag3Au", "space_group": "P4/mmm", "property": "relaxed structure and formation energy", "method": {"name": "r²SCAN", "program": "dft", "known_error": "On alloys and other crystals with few anions or none in our tests, it missed measured formation enthalpies by 0.05 eV per atom and volumes by 1.5% on average. Its competing phases and elements may have used any of our builds. Put on one zero, their energies agreed within 0.13 meV per atom in nine of ten, but about one magnetic run in fifty ended in another state."}, "notes": ["A learned potential took the relaxation's first steps, and DFT finished it. No distortion of lower symmetry was looked for, except any that an order of spins or orbitals brings, so the crystal may be unstable against one.", "The values with spin–orbit coupling rest on a further run, with no atom moved. All the others leave it out.", "The hull is built from a list of measured and predicted phases of these elements, in the same method. Most of those were relaxed by a learned potential and then loosely by DFT, which in a few left the potential's cell as it was.", "In our tests the cohesive energies of 22 transition metals missed by 0.4 eV per atom on average, and a compound carries its elements' errors in proportion.", "The states at the Fermi level are averaged over about 0.1 eV.", "A label such as Ca1 counts that element's sites, in the structure's order.", "The formation energy is relative to fcc Ca, fcc Ag and fcc Au."], "structure": {"cell": {"a": 3.674, "c": 14.585}, "sites": [["Ca", "2g", 0, 0, 0.1264], ["Ca", "2g", 0, 0, 0.3807], ["Ag", "1c", 0.5, 0.5, 0], ["Ag", "2h", 0.5, 0.5, 0.2515], ["Au", "1d", 0.5, 0.5, 0.5]], "relaxed_in": "r²SCAN", "before_relaxation": {"source": "a calculated one from the Alexandria database", "space_group": "P4/mmm", "cell": {"a": 3.692, "c": 14.851}, "sites": [["Ca", "2g", 0, 0, 0.126], ["Ca", "2g", 0, 0, 0.3808], ["Ag", "1c", 0.5, 0.5, 0], ["Ag", "2h", 0.5, 0.5, 0.2514], ["Au", "1d", 0.5, 0.5, 0.5]]}}, "values": {"formation_energy_eV_per_atom": -0.414, "energy_above_hull_meV_per_atom": 32, "cohesive_energy_eV_per_atom": 2.96, "band_gap_eV": 0.0, "states_at_fermi_level_per_eV_per_atom": 0.77, "unenhanced_sommerfeld_coefficient_mJ_per_K2_per_mol_of_atoms": 1.81, "density_g_per_cm3": 5.74, "volume_Å3_per_atom": 24.62, "magnetic_order": "none", "formation_energy_with_spin_orbit_eV_per_atom": -0.416, "band_gap_with_spin_orbit_eV": 0.0, "states_at_fermi_level_with_spin_orbit_per_eV_per_atom": 0.75, "dimensions_of_bonding": 3, "is_polar": false, "nearest_neighbours_Å": {"Ca–Au": 3.13, "Ca–Ag": 3.17}, "neighbours": {"Ca1": "8 Ag (4 at 3.17 and 4 at 3.19 Å) and 6 Ca (4 at 3.67, 1 at 3.69 and 1 at 3.71 Å)", "Ca2": "4 Au at 3.13 Å, 4 Ag at 3.21 Å and 6 Ca (1 at 3.48, 4 at 3.67 and 1 at 3.71 Å)", "Ag1": "8 Ca at 3.19 Å and 6 Ag at 3.67 Å", "Ag2": "8 Ca (4 at 3.17 and 4 at 3.21 Å), 1 Au at 3.62 Å and 5 Ag at 3.67 Å", "Au": "8 Ca at 3.13 Å and 2 Ag at 3.62 Å"}, "shortest_distances_of_other_pairs_Å": {"Au–Au": 3.67}, "lowest_mixture_of_other_formulas": [{"formula": "CaAg", "space_group": "Cmcm", "share_of_atoms": 0.5, "formation_energy_eV_per_atom": -0.306, "structure_is_from": "the Materials Project"}, {"formula": "Ca2AgAu", "space_group": "Pmc2_1", "share_of_atoms": 0.5, "formation_energy_eV_per_atom": -0.586, "structure_is_from": "OQMD"}], "energy_above_that_mixture_meV_per_atom": 32}, "notes_on_the_results": {"notes": ["Another structure of this formula, one from OQMD in space group Pmm2, lies 30 meV per atom below the crystal. That structure has a formation energy of −0.444 eV per atom and 26.3 Å³ per atom, and is listed with 8 atoms in its primitive cell. On its own mesh of k-points, that structure's gap is zero in r²SCAN.", "No lower state came from starting with parallel or opposed spins."]}, "run_times": {"relaxation_and_ground_state": ["The learned potential PET-MAD, first guess at the structure, which DFT may not use (8 atoms): 13 s on 4 vCPUs (AMD EPYC).", "r²SCAN single point, 12 runs: from 7 s (8 atoms, 200 k-points, light settings) to 27 s (16 atoms, 100 k-points, spin-polarised, light settings) on 4 vCPUs (AMD EPYC), summing to 3.0 min.", "r²SCAN relaxation (8 atoms, 196 k-points, 4 steps): 14 s on 4 vCPUs (AMD EPYC).", "r²SCAN single point with band energies (8 atoms, 256 k-points, bands at 123 k-points): 9 s on 16 vCPUs (AMD EPYC).", "r²SCAN single point with density of states (8 atoms, 98 k-points, 784-point k-mesh for the density of states): 18 s on 4 vCPUs (Intel Xeon).", "r²SCAN+SOC single point with density of states (8 atoms, 98 k-points, 784-point k-mesh for the density of states): 25 s on 16 vCPUs (Intel Xeon).", "Together these used 24 vCPU-minutes."]}}